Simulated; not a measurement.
{"formula": "Pt7Cu2", "space_group": "P-31m", "property": "Bader charges", "method": {"name": "r²SCAN, with Bader's analysis of the density", "program": "our DFT code", "known_error": "In our tests on over 100 crystals, our DFT code's and VASP's mean charges of an element differed by 0.01 e in the median, and by about 0.3 e at most, in perchlorates, where our DFT code's match a calculation with all the electrons."}, "notes": ["Sites are numbered by element in the order of the structure's list, and are given only where an element's atoms differ by 0.05 e or more.", "A Bader charge is not an oxidation state: in a salt it's usually smaller, and in an alloy it also counts how the atoms share the space.", "Our own script averages the atoms' charges, and gives any maximum of the density on a bond between two like atoms of a non-metal or metalloid to those atoms.", "Electrons between the atoms, as in an electride, count as an atom's unless the density has a maximum there.", "The values leave out spin–orbit coupling."], "values": {"mean_charges_e": {"Pt": -0.13, "Cu": 0.44}, "charges_of_unlike_sites_e": {"Pt1": -0.23, "Pt2": -0.11}, "mean_basin_volumes_Å3": {"Pt": 15.8, "Cu": 10.3}}, "structure": {"cell": {"a": 4.737, "c": 6.75}, "sites": [["Pt", "1a", 0, 0, 0], ["Pt", "6k", 0.3351, 0, 0.3236], ["Cu", "2c", "1/3", "2/3", 0]], "relaxed_in": "r²SCAN", "starting_structure": "a calculated one from the Alexandria database"}, "ground_state": {"method": "r²SCAN", "program": "our DFT code", "energy_above_hull_meV_per_atom": 25, "magnetic_order": "none"}, "run_times": {"this_property": ["Our DFT code, r²SCAN single point with Bader charges (9 atoms, 648 k-points): 34 s on 4 vCPUs (AMD EPYC)."]}}